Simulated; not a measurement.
{"formula": "Cs2AgI5", "space_group": "Fmmm", "property": "effective masses", "method": {"name": "r²SCAN+rVV10 without spin–orbit coupling or phonons, as the bare bands' conductivity masses, averaged over each edge's carriers at 300 K", "program": "The DFT code and BoltzTraP2 26.3.1", "known_error": "In our tests against HSE06 with spin–orbit coupling, r²SCAN's mean masses were 8% off for the electrons of 12 semiconductors and 13% off for the holes of nine, which were mostly too light."}, "notes": ["A carrier's mass is the harmonic mean over directions.", "The distance to the next band is the least at one k-point, among the states within 0.1 eV of the edge.", "Spin–orbit coupling on its heavy atoms can change the masses markedly.", "Values are capped at 50 mₑ. A heavier mass is only rough, and the interpolation's noise can make it far too light.", "Coordinates of k are in the reciprocal axes of the conventional cell.", "The remaining notes are on the crystal's structure and ground state.", "The gap of a halide in r²SCAN+rVV10 is typically 25 to 35% too narrow, by our tests."], "values": {"electron_mass_mₑ": 0.45, "electron_masses_by_direction_mₑ": {"along b": 0.15, "along c": 18, "along a": "over 50"}, "electron_density_of_states_mass_mₑ": 3.6, "effective_density_of_conduction_states_at_300_K_per_cm3": 1.7e+20, "conduction_bottom_at": "zone-boundary point k = (1, 0, 0)", "distance_to_the_next_conduction_band_eV": 2.28, "hole_mass_mₑ": 0.29, "hole_masses_by_direction_mₑ": {"along b": 0.11, "along c": 0.73, "along a": 46}, "hole_density_of_states_mass_mₑ": 2.5, "effective_density_of_valence_states_at_300_K_per_cm3": 9.6e+19, "valence_top_at": "near k = (0.49, 0, 0.52)", "distance_to_the_next_valence_band_eV": 0.45}, "structure": {"cell": {"a": 9.027, "b": 12.275, "c": 13.199}, "sites": [["Cs", "8f", 0.25, 0.25, 0.25], ["Ag", "4a", 0, 0, 0], ["I", "4b", 0, 0, 0.5], ["I", "8h", 0, 0.2576, 0], ["I", "8i", 0, 0, 0.201]], "relaxed_in": "r²SCAN+rVV10", "starting_structure": "a calculated one from the Alexandria database"}, "ground_state": {"method": "r²SCAN+rVV10", "program": "dft", "energy_above_hull_meV_per_atom": 38, "magnetic_order": "none"}, "notes_on_the_results": {"notes": ["Electrons, whose edge lies at the zone-boundary point k = (1, 0, 0): 0.15 mₑ along b, 17.8 along c and 54 along a, with a harmonic mean of 0.45. Their density-of-states mass, with all bands and valleys, is 3.59 mₑ. At the edge's own wavevector, the next band lies 2.93 eV higher. Among the states within 0.1 eV of the edge, that vertical distance falls to about 2.28 eV."]}, "run_times": {"this_property": ["r²SCAN+rVV10 single point with band energies, 2 runs (8 atoms, 3×3×3 k-mesh): 10 s (bands at 1 k-point) and 29 s (bands at 42 k-points) on 4 vCPUs (Intel Xeon).", "r²SCAN+rVV10 single point with band energies, 5 runs (8 atoms, 3×3×3 k-mesh): from 10 s (bands at 256 k-points) to 43 s (bands at 244 k-points) on 16 vCPUs, summing to 1.7 min.", "BoltzTraP2, band interpolation and Boltzmann transport (8 atoms, 3 bands, 769 irreducible k-points): 15 s on 4 vCPUs (Intel Xeon).", "Together these used 31 vCPU-minutes."]}}